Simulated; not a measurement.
{"molecule": "Ti(vinyl)(OMe)3", "what": "How trimethoxo(vinyl)titanium ionises, takes up an electron and breaks into ions, in the gas", "formula": "C5H12O3Ti", "ligands": {"vinyl": "vinyl", "OMe": "methoxo"}, "about": "Each species is calculated as one molecule in vacuum, in its lowest form found. Molecules are chosen to fill series, and some have never been made.", "series": ["The ions of M(vinyl)(OMe)3, in the gas", "The ions of Ti(OMe)3X, in the gas", "The ions of Ti(vinyl)X3, in the gas", "The ions of Ti(vinyl)₄₋ₙ(OMe)ₙ, in the gas", "Ions by the loss of vinyl from M(vinyl)(OMe)3, in the gas", "Ions by the loss of X from Ti(OMe)3X, in the gas", "Ions by the loss of vinyl from Ti(vinyl)X3, in the gas", "Ions by the loss of OMe from M(vinyl)(OMe)3, in the gas", "Ions by the loss of OMe from Ti(OMe)3X, in the gas", "Ions by the loss of X from Ti(vinyl)X3, in the gas"], "method": {"program": "PySCF 2.15.1, with density fitting. Our own code converges most of its orbitals, by direct minimisation, moves the atoms, and does some of its sums in a faster order.", "structures": "Relaxed in ωB97X-D3(BJ) and def2-TZVP (def2-SVP on C and H past 12 atoms), with core potentials beyond Kr, and with diffuse s and p functions for an anion. Differences of its forces gave the harmonic vibrations. Hirshfeld's charges and spins rest on spherical, spin-restricted Hartree–Fock atoms in their ground configurations, with fractional fillings.", "search": "A neutral's shapes, conformers and spins were searched with the learned potential OrbMol-v2, and then with DFT. Each ion was relaxed in its likely spins, first in def2-SVP, from the neutral's structure, from forms that the potential proposed and, with up to 8 atoms, from stretched and bent ones. It's the lowest form that any start reached, even if its bonds changed. Other isomers weren't searched for, and may lie lower.", "energies": "Differences of single points on those structures, with all electrons and scalar relativity (X2C), in x2c-TZVPPall with diffuse s, p and d functions (on H, x2c-TZVPall with a diffuse s). Each electronic state is the lowest found in ωB97X-D3(BJ), and the other methods start from it. Open shells are unrestricted, and so is a singlet where that was found to lower it. The main method is ωB97M-V, whose VV10 term is added after convergence, and B2GP-PLYP is a double hybrid. Each species has the spin that is lowest in ωB97M-V, unless all three other functionals put another lower. PBE0, and r²SCAN more so, tend to spread a hole or an extra electron too widely, which makes such ions too stable. An anion counts only if it holds its electron, in ωB97M-V and at its own structure, since the energy of one that doesn't depends on the basis.", "shared_terms": "Every method's value includes the same spin–orbit shift, from two-component X2C with Boettger's screening, in a split-valence basis, with 30% exact and 70% non-collinear Slater exchange, whose spin part is scaled where a transition metal's spin would otherwise change. In tests that scaling itself lowered a state by up to 0.14 eV (2% of an ionisation energy), and which states had it isn't recorded. The shift can also miss much of a degenerate level's lowering, which matters most in small radicals of heavy metals. Adiabatic values and thresholds are for 0 K, with the same unscaled zero-point energies. Vertical ones have none. An affinity is positive where the anion lies below the neutral.", "neutrals_whose_search_was_refined_in_PBE0-D3(BJ)_in_dft": ["Ti(vinyl)(OMe)3", "Ti(OMe)3", "C2H3", "OCH3"]}, "checks_against_measurements": ["On 24 measured vertical ionisation energies of transition metals' compounds (d⁰ and d¹⁰ halides and oxides, metallocenes and two carbonyls), ωB97M-V is off by a mean of 0.22 eV (2.3%), which passes the limit of 5% that was set beforehand, as do its trends. It had no case like this one, so this counts as unchecked.", "On 23 measured adiabatic ionisation energies of transition metals' compounds (small oxides, carbonyls, Cp compounds and three monofluorides), ωB97M-V is off by a mean of 0.22 eV (2.9%), which passes the limit of 5% that was set beforehand, as do its trends. It had no case like this one, so this counts as unchecked.", "On 36 measured adiabatic electron affinities of transition metals' compounds (mostly oxides and carbonyls, with only two halides), ωB97M-V is off by a mean of 0.20 eV (9.8%), which passes the limit of 12% that was set beforehand, as do its trends. It had no case like this one, so this counts as unchecked.", "On 14 measured vertical detachment energies (two thirds of them of metal halides' closed-shell anions), ωB97M-V is off by a mean of 0.13 eV (2.7%), but that is too few to judge. It gave no value for 1 more. Its mean signed error is -2.0%, and its largest is 0.22 eV. Its differences between related molecules are 17% off, and 5 of the 5 that are clearly not zero have the right sign. The other methods' mean errors are PBE0-D3(BJ) 11.1% on 14, r²SCAN-D4 15.0% on 14, B2GP-PLYP-D3(BJ) 5.4% on 14, CCSD(T) 1.2% on 14.", "On 16 measured thresholds of dissociative ionisation (of halomethanes, three hydrides and three carbonyls), ωB97M-V is off by a mean of 0.25 eV (2.1%), which passes the limit of 3% that was set beforehand, as do its trends. It had no case like this one, so this counts as unchecked.", "Vertical affinities and the other thresholds have no check of their own."], "check_of_the_search": "120 of these molecules, of up to 25 atoms, were drawn at random and calculated again from other starts, with twice the search. Of 63 main-group ones, 59 kept their ionisation energies and adiabatic affinity within 0.05 eV (about 0.5% of an ionisation energy), and in 1 a value changed by over 0.2 eV or only one search found the ion. Of 57 with a transition metal, 54 kept their ionisation energies and adiabatic affinity within 0.05 eV (about 0.5% of an ionisation energy), and in none a value changed by over 0.2 eV or only one search found the ion.", "check_in_a_second_code": "Psi4 1.11 repeated ωB97M-V's single points for 56 small molecules drawn at random, from its own first guess and with no search for the electronic state. Of 99 adiabatic ionisation energies and affinities, 88 agree within 0.02 eV (about 0.2% of an ionisation energy, or 1% of an affinity), and 9 differ by over 0.1 eV. In 8 of those Psi4's total energies are the higher, as they would be if it stopped in a higher state. The median difference is 0.3 meV. ", "doubts": ["For 53 smaller compounds of Ti(IV), ωB97M-V's adiabatic affinities were a median 0.24 eV (14%) above CCSD(T)'s, its covalent bond energies 0.31 eV (8%) below, and its thresholds of attachment 0.37 eV (15%) below. The double hybrid's medians were within about 0.1 eV.", "Some of these results are doubtful; see the notes after them."], "ionisation": {"vertical_ionisation_energy": {"eV": {"ωB97M-V": 9.25, "PBE0-D3(BJ)": 9.03, "r²SCAN-D4": 8.73, "B2GP-PLYP-D3(BJ)": 9.21}, "agreement": "They agree on its sign, and span 0.52 eV (6% of ωB97M-V's).", "of_which_eV": {"spin–orbit": 0.0}}, "adiabatic_ionisation_energy": {"eV": {"ωB97M-V": 8.1, "PBE0-D3(BJ)": 7.95, "r²SCAN-D4": 7.8, "B2GP-PLYP-D3(BJ)": 7.92}, "agreement": "They agree on its sign, and span 0.30 eV (4% of ωB97M-V's).", "of_which_eV": {"zero-point": -0.05, "spin–orbit": 0.0}}, "the_ion's_relaxation_from_the_neutral's_structure_in_ωB97M-V_eV": -1.1, "the_orbital_that_is_emptied_in_ωB97M-V": {"percent_on": {"C 2p": 77, "O 2p": 6, "H 1s": 6, "Ti 3d": 5}, "rms_radius_Å": 1.6, "without_that_electron_it_is_a": "doublet"}}, "attachment": {"adiabatic_electron_affinity": {"eV": {"ωB97M-V": 0.66, "PBE0-D3(BJ)": 0.53, "r²SCAN-D4": 0.36, "B2GP-PLYP-D3(BJ)": 0.3}, "agreement": "They agree on its sign, and span 0.36 eV (55% of ωB97M-V's).", "of_which_eV": {"zero-point": 0.13, "spin–orbit": 0.0}}, "anion's_vertical_detachment_energy": {"eV": {"ωB97M-V": 1.42, "PBE0-D3(BJ)": 1.26, "r²SCAN-D4": 0.98, "B2GP-PLYP-D3(BJ)": 1.03}, "agreement": "They agree on its sign, and span 0.44 eV (31% of ωB97M-V's).", "of_which_eV": {"spin–orbit": 0.0}}, "the_extra_electron's_orbital_in_the_relaxed_anion_in_ωB97M-V": {"percent_on": {"Ti 3d": 79, "C 2p": 8, "O 2p": 4, "beyond the free atoms' filled and partly filled shells": 7}, "rms_radius_Å": 1.4, "without_that_electron_it_is_a": "singlet"}, "notes": ["At the neutral's structure, Ti(vinyl)(OMe)3⁻ isn't bound in these calculations, so no vertical affinity is given."]}, "breaking": {"a_threshold_is": "The least energy that an electron has to bring, for two parts at rest in their lowest forms. An ion can appear later than that, since no barrier or rate of breaking is calculated, and attachment happens only at the molecule's resonances, which aren't calculated either. A negative threshold means that the step gives out energy. To break a bond into neutrals or an ion pair, an electron usually has to excite the molecule first, which can take several eV more than the energy given. Only the breaks that are listed were calculated, and another, such as one within a ligand or the loss of H2 or HX, may need less.", "breaks": [{"parts": [{"species": "Ti(OMe)3", "name": "trimethoxotitanium", "spins": {"Ti(OMe)3": "doublet", "Ti(OMe)3⁺": "singlet", "Ti(OMe)3⁻": "singlet"}, "in_ωB97M-V_eV": {"adiabatic ionisation energy": 6.77, "adiabatic electron affinity": 0.06}}, {"species": "C2H3", "name": "vinyl radical", "spins": {"C2H3": "doublet", "C2H3⁺": "singlet", "C2H3⁻": "singlet"}, "in_ωB97M-V_eV": {"adiabatic ionisation energy": 8.45, "adiabatic electron affinity": 0.7}}], "thresholds": [{"bond dissociation energy at 0 K": "Ti(vinyl)(OMe)3 → Ti(OMe)3 + C2H3", "eV": {"ωB97M-V": 2.66, "PBE0-D3(BJ)": 2.68, "r²SCAN-D4": 2.77, "B2GP-PLYP-D3(BJ)": 2.88}, "agreement": "They agree on its sign, and span 0.22 eV (8% of ωB97M-V's).", "of_which_eV": {"zero-point": -0.16, "spin–orbit": 0.0}}, {"dissociative ionisation": "e⁻ + Ti(vinyl)(OMe)3 → Ti(OMe)3⁺ + C2H3 + 2 e⁻", "eV": {"ωB97M-V": 9.43, "PBE0-D3(BJ)": 9.31, "r²SCAN-D4": 9.18, "B2GP-PLYP-D3(BJ)": 9.31}, "agreement": "They agree on its sign, and span 0.25 eV (3% of ωB97M-V's).", "of_which_eV": {"zero-point": -0.11, "spin–orbit": 0.0}, "dissociation_energy_of_Ti(vinyl)(OMe)3⁺_into_these_in_ωB97M-V_eV": 1.33}, {"dissociative ionisation": "e⁻ + Ti(vinyl)(OMe)3 → Ti(OMe)3 + C2H3⁺ + 2 e⁻", "eV": {"ωB97M-V": 11.12, "PBE0-D3(BJ)": 11.38, "r²SCAN-D4": 11.53, "B2GP-PLYP-D3(BJ)": 11.45}, "agreement": "They agree on its sign, and span 0.41 eV (4% of ωB97M-V's).", "of_which_eV": {"zero-point": -0.21, "spin–orbit": 0.0}, "dissociation_energy_of_Ti(vinyl)(OMe)3⁺_into_these_in_ωB97M-V_eV": 3.02}, {"dissociative attachment": "e⁻ + Ti(vinyl)(OMe)3 → Ti(OMe)3⁻ + C2H3", "eV": {"ωB97M-V": 2.6, "PBE0-D3(BJ)": 2.77, "r²SCAN-D4": 2.82, "B2GP-PLYP-D3(BJ)": 2.92}, "agreement": "They agree on its sign, and span 0.32 eV (12% of ωB97M-V's).", "of_which_eV": {"zero-point": -0.24, "spin–orbit": 0.0}, "dissociation_energy_of_Ti(vinyl)(OMe)3⁻_into_these_in_ωB97M-V_eV": 3.26}, {"dissociative attachment": "e⁻ + Ti(vinyl)(OMe)3 → Ti(OMe)3 + C2H3⁻", "eV": {"ωB97M-V": 1.96, "PBE0-D3(BJ)": 2.15, "r²SCAN-D4": 2.31, "B2GP-PLYP-D3(BJ)": 2.28}, "agreement": "They agree on its sign, and span 0.35 eV (18% of ωB97M-V's).", "of_which_eV": {"zero-point": -0.18, "spin–orbit": 0.0}, "dissociation_energy_of_Ti(vinyl)(OMe)3⁻_into_these_in_ωB97M-V_eV": 2.62}, {"ion pair": "e⁻ + Ti(vinyl)(OMe)3 → Ti(OMe)3⁺ + C2H3⁻ + e⁻", "eV": {"ωB97M-V": 8.73, "PBE0-D3(BJ)": 8.79, "r²SCAN-D4": 8.71, "B2GP-PLYP-D3(BJ)": 8.71}, "agreement": "They agree on its sign, and span 0.08 eV (1% of ωB97M-V's).", "of_which_eV": {"zero-point": -0.13, "spin–orbit": 0.0}}]}, {"parts": [{"species": "Ti(vinyl)(OMe)2", "name": "dimethoxo(vinyl)titanium", "spins": {"Ti(vinyl)(OMe)2": "doublet", "Ti(vinyl)(OMe)2⁺": "singlet", "Ti(vinyl)(OMe)2⁻": "triplet"}, "in_ωB97M-V_eV": {"adiabatic ionisation energy, to Ti(vinyl)(OMe)2⁺ (rearranged)": 6.46, "adiabatic electron affinity": 0.38}, "notes": ["Ti(vinyl)(OMe)2⁺ has 1 new Ti–C contact at a bonding distance (2.33 Å) and 1 new Ti–H contact at a bonding distance (2.09 Å)."]}, {"species": "OCH3", "name": "methoxy radical", "spins": {"OCH3": "doublet", "OCH3⁺": "singlet", "OCH3⁻": "singlet"}, "in_ωB97M-V_eV": {"adiabatic ionisation energy, to OCH3⁺ (rearranged)": 7.17, "adiabatic electron affinity": 1.46}, "notes": ["OCH3⁺ has 1 stretched or broken C–H bond (1.89 Å) and 1 new O–H contact at a bonding distance (0.98 Å).", "In the search's def2-SVP, the lowest form with the neutral's bonds is a triplet 3.5 eV higher, which may not be a minimum."]}], "thresholds": [{"bond dissociation energy at 0 K": "Ti(vinyl)(OMe)3 → Ti(vinyl)(OMe)2 + OCH3", "eV": {"ωB97M-V": 4.1, "PBE0-D3(BJ)": 4.11, "r²SCAN-D4": 4.34, "B2GP-PLYP-D3(BJ)": 4.43}, "agreement": "They agree on its sign, and span 0.33 eV (8% of ωB97M-V's).", "of_which_eV": {"zero-point": -0.17, "spin–orbit": 0.0}}, {"dissociative ionisation": "e⁻ + Ti(vinyl)(OMe)3 → Ti(vinyl)(OMe)2⁺ (rearranged) + OCH3 + 2 e⁻", "eV": {"ωB97M-V": 10.56, "PBE0-D3(BJ)": 10.45, "r²SCAN-D4": 10.43, "B2GP-PLYP-D3(BJ)": 10.6}, "agreement": "They agree on its sign, and span 0.17 eV (2% of ωB97M-V's).", "of_which_eV": {"zero-point": -0.14, "spin–orbit": 0.0}, "dissociation_energy_of_Ti(vinyl)(OMe)3⁺_into_these_in_ωB97M-V_eV": 2.47}, {"dissociative ionisation": "e⁻ + Ti(vinyl)(OMe)3 → Ti(vinyl)(OMe)2 + OCH3⁺ (rearranged) + 2 e⁻", "eV": {"ωB97M-V": 11.28, "PBE0-D3(BJ)": 11.47, "r²SCAN-D4": 11.78, "B2GP-PLYP-D3(BJ)": 11.6}, "agreement": "They agree on its sign, and span 0.50 eV (4% of ωB97M-V's).", "of_which_eV": {"zero-point": -0.06, "spin–orbit": 0.0}, "dissociation_energy_of_Ti(vinyl)(OMe)3⁺_into_these_in_ωB97M-V_eV": 3.18}, {"dissociative attachment": "e⁻ + Ti(vinyl)(OMe)3 → Ti(vinyl)(OMe)2⁻ + OCH3", "eV": {"ωB97M-V": 3.72, "PBE0-D3(BJ)": 3.69, "r²SCAN-D4": 3.93, "B2GP-PLYP-D3(BJ)": 4.19}, "agreement": "They agree on its sign, and span 0.50 eV (13% of ωB97M-V's).", "of_which_eV": {"zero-point": -0.28, "spin–orbit": 0.0}, "dissociation_energy_of_Ti(vinyl)(OMe)3⁻_into_these_in_ωB97M-V_eV": 4.38}, {"dissociative attachment": "e⁻ + Ti(vinyl)(OMe)3 → Ti(vinyl)(OMe)2 + OCH3⁻", "eV": {"ωB97M-V": 2.64, "PBE0-D3(BJ)": 2.73, "r²SCAN-D4": 2.95, "B2GP-PLYP-D3(BJ)": 2.93}, "agreement": "They agree on its sign, and span 0.31 eV (12% of ωB97M-V's).", "of_which_eV": {"zero-point": -0.2, "spin–orbit": 0.0}, "dissociation_energy_of_Ti(vinyl)(OMe)3⁻_into_these_in_ωB97M-V_eV": 3.3}, {"ion pair": "e⁻ + Ti(vinyl)(OMe)3 → Ti(vinyl)(OMe)2⁺ (rearranged) + OCH3⁻ + e⁻", "eV": {"ωB97M-V": 9.1, "PBE0-D3(BJ)": 9.07, "r²SCAN-D4": 9.04, "B2GP-PLYP-D3(BJ)": 9.1}, "agreement": "They agree on its sign, and span 0.06 eV (1% of ωB97M-V's).", "of_which_eV": {"zero-point": -0.17, "spin–orbit": 0.0}}]}], "notes": ["In ωB97M-V the lowest dissociative ionisation here is e⁻ + Ti(vinyl)(OMe)3 → Ti(OMe)3⁺ + C2H3 + 2 e⁻, at 9.43 eV. It's the lowest in the other methods too.", "In ωB97M-V the lowest dissociative attachment here is e⁻ + Ti(vinyl)(OMe)3 → Ti(OMe)3 + C2H3⁻, at 1.96 eV. It's the lowest in the other methods too."]}, "structures": [{"species": "Ti(vinyl)(OMe)3", "spin": "singlet", "in_ωB97X-D3(BJ)": {"parts": [{"part": "Ti", "count": 1, "Hirshfeld_charge_e": 0.61}, {"part": "vinyl", "count": 1, "distances_Å": {"Ti–C": 2.074}, "Hirshfeld_charge_e": -0.17}, {"part": "OMe", "count": 3, "distances_Å": {"Ti–O": 1.783}, "Hirshfeld_charge_e": -0.15}], "angles_degrees": {"C–Ti–O": [106, 107], "O–Ti–O": [112, 113]}, "zero_point_energy_eV": 4.557, "atoms_Å": "Ti 0.000 0.000 0.000; C -2.624 -0.438 1.396; C -1.466 -1.022 1.053; H -3.415 -0.965 1.949; H -2.843 0.606 1.136; H -1.321 -2.073 1.349; C -0.174 -0.764 -2.938; O 0.158 -0.821 -1.575; H -0.888 -1.567 -3.186; H 0.732 -0.899 -3.554; H -0.634 0.207 -3.195; C -0.454 2.985 0.329; O -0.598 1.674 -0.152; H 0.435 3.076 0.977; H -1.345 3.271 0.915; H -0.351 3.689 -0.514; C 2.784 -0.665 1.051; O 1.497 -0.112 0.961; H 3.537 0.139 1.117; H 2.862 -1.289 1.957; H 3.011 -1.290 0.171"}}, {"species": "Ti(vinyl)(OMe)3⁺", "spin": "doublet", "⟨S²⟩_in_ωB97M-V": 0.76, "starts_relaxed": {"by the learned potential": 40, "by DFT": 3}, "in_ωB97X-D3(BJ)": {"parts": [{"part": "Ti", "count": 1, "Hirshfeld_charge_e": 0.69, "Hirshfeld_spin": 0.06}, {"part": "vinyl", "count": 1, "distances_Å": {"Ti–C": 2.324}, "Hirshfeld_charge_e": 0.41, "Hirshfeld_spin": 0.89}, {"part": "OMe", "count": 3, "distances_Å": {"Ti–O": 1.735}, "Hirshfeld_charge_e": -0.03, "Hirshfeld_spin": 0.01}], "angles_degrees": {"C–Ti–O": [101, 102, 110], "O–Ti–O": [113, 114, 115]}, "zero_point_energy_eV": 4.505, "atoms_Å": "Ti 0.000 0.000 0.000; C -2.490 -0.589 1.002; C -1.467 -1.423 1.108; H -2.967 -0.158 1.899; H -2.889 -0.262 0.030; H -1.011 -2.055 1.878; C -0.159 -0.740 -3.045; O -0.227 -0.468 -1.656; H -0.916 -1.498 -3.295; H 0.841 -1.123 -3.297; H -0.360 0.183 -3.610; C -0.480 3.072 0.426; O -0.423 1.662 0.303; H 0.436 3.437 0.914; H -1.353 3.341 1.038; H -0.579 3.524 -0.572; C 2.871 -0.742 1.018; O 1.515 -0.482 0.691; H 3.355 0.193 1.339; H 2.903 -1.473 1.839; H 3.390 -1.151 0.139"}}, {"species": "Ti(vinyl)(OMe)3⁻", "spin": "doublet", "⟨S²⟩_in_ωB97M-V": 0.76, "starts_relaxed": {"by the learned potential": 40, "by DFT": 3}, "in_ωB97X-D3(BJ)": {"parts": [{"part": "Ti", "count": 1, "Hirshfeld_charge_e": 0.47, "Hirshfeld_spin": 0.86}, {"part": "vinyl", "count": 1, "distances_Å": {"Ti–C": 2.149}, "Hirshfeld_charge_e": -0.42, "Hirshfeld_spin": 0.08}, {"part": "OMe", "count": 2, "distances_Å": {"Ti–O": 1.895}, "Hirshfeld_charge_e": -0.34, "Hirshfeld_spin": 0.01}, {"part": "OMe", "count": 1, "distances_Å": {"Ti–O": 1.92}, "Hirshfeld_charge_e": -0.38, "Hirshfeld_spin": 0.04}], "angles_degrees": {"C–Ti–O": [104, 107], "O–Ti–O": [107, 110, 121]}, "zero_point_energy_eV": 4.431, "atoms_Å": "Ti 0.000 0.000 0.000; C -1.943 -0.913 2.339; C -1.155 -1.264 1.298; H -2.468 -1.638 2.984; H -2.105 0.142 2.608; H -1.095 -2.363 1.148; C 0.177 -1.993 -2.159; O -0.172 -0.711 -1.748; H -0.619 -2.736 -1.937; H 1.107 -2.355 -1.669; H 0.355 -2.027 -3.255; C -0.321 2.428 1.605; O -0.498 1.784 0.384; H 0.217 1.802 2.349; H -1.295 2.706 2.063; H 0.264 3.365 1.487; C 2.334 -1.163 1.511; O 1.814 -0.316 0.544; H 2.989 -0.615 2.226; H 1.547 -1.664 2.114; H 2.962 -1.966 1.062"}}], "notes_on_the_results": {"doubts": ["The singlet of Ti(vinyl)(OMe)2⁻ lies too close to its triplet to be sure of its spin."]}, "run_times": ["ωB97X-D3(BJ) relaxations of a neutral species, with its vibrations, and its single points in four functionals and with spin–orbit coupling, and its ions at that structure, its Hartree–Fock orbitals and its dipole in small fields, in PySCF, 3 runs (16 to 21 atoms): 1,380 to 1,839 s each on 8 vCPUs (AMD EPYC).", "search over the ions' shapes, conformers and spins, with the learned potential OrbMol-v2, 5 runs (5 to 21 atoms): 34 to 151 s each on 4 vCPUs (AMD EPYC).", "ωB97X-D3(BJ) relaxations of a cation, with its vibrations, and its single points in four functionals and with spin–orbit coupling, in PySCF, 3 runs (16 to 21 atoms): 497 to 1,754 s each on 8 vCPUs (AMD EPYC, Intel Xeon).", "ωB97X-D3(BJ) relaxations of an anion, with its vibrations, and its single points in four functionals and with spin–orbit coupling, in PySCF, 3 runs (16 to 21 atoms): 1,359 to 2,418 s each on 8 vCPUs (AMD EPYC).", "ωB97X-D3(BJ) relaxations of a neutral species, with its vibrations, and its single points in four functionals and with spin–orbit coupling, and its ions at that structure, its Hartree–Fock orbitals and its dipole in small fields, in PySCF, 2 runs (5 atoms): 64 to 86 s each on 4 vCPUs (AMD EPYC).", "ωB97X-D3(BJ) relaxations of a cation, with its vibrations, and its single points in four functionals and with spin–orbit coupling, in PySCF, 2 runs (5 atoms): 48 to 71 s each on 4 vCPUs (AMD EPYC).", "ωB97X-D3(BJ) relaxations of an anion, with its vibrations, and its single points in four functionals and with spin–orbit coupling, in PySCF, 2 runs (5 atoms): 56 to 70 s each on 4 vCPUs (AMD EPYC).", "search over shapes, conformers and spins, with the learned potential OrbMol-v2 (16 atoms): 40 s on 4 vCPUs (AMD EPYC)."]}